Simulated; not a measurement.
{"formula": "TlBiCd2O6", "space_group": "P2_1/c", "property": "electric field gradients and quadrupole couplings", "method": {"name": "r²SCAN", "program": "dft", "known_error": "In our tests on 74 crystals, 83 quadrupole couplings of various elements lay typically 10% from the measured ones, and within 25% four times in five, though small ones can be far off."}, "notes": ["The gradients are for atoms at rest. Vzz is the tensor's principal value of largest size. A coupling is the size of eQVzz/h, for the isotope's tabulated quadrupole moment Q (Stone, IAEA, INDC(NDS)-0833, 2021, and for Bi arXiv:2503.19488). A site's number counts its element's sites in the structure's order. The gradients are calculated with harder PAW data than usual, which can change the gradients at elements other than Bi by about a tenth.", "Spin–orbit coupling is left out, which can move the gradients at and beside Tl and Bi. In our tests it moved some heavy elements' by next to nothing, and Bi's in Bi₂Se₃ by over half.", "The remaining notes are on the crystal's structure and ground state.", "The gap of an oxide of Zn, Cd, In or tetravalent Sn in r²SCAN is often half the real one."], "values": {"sites": {"Tl": {"Vzz_1e21_V_per_m2": 25.3, "asymmetry": 0.75}, "Bi": {"Vzz_1e21_V_per_m2": 5.49, "asymmetry": 0.4, "Vzz_axis": "at 44° to its shortest bond (to O)", "isotope": "209Bi", "quadrupole_coupling_size_MHz": 56.0, "highest_NQR_line_MHz": 9.22}, "Cd": {"Vzz_1e21_V_per_m2": -9.61, "asymmetry": 0.29}, "O1": {"Vzz_1e21_V_per_m2": 10.5, "asymmetry": 0.65, "isotope": "17O", "quadrupole_coupling_size_MHz": 6.51, "highest_NQR_line_MHz": 1.82}, "O2": {"Vzz_1e21_V_per_m2": 9.63, "asymmetry": 0.67, "isotope": "17O", "quadrupole_coupling_size_MHz": 5.96, "highest_NQR_line_MHz": 1.67}, "O3": {"Vzz_1e21_V_per_m2": 7.77, "asymmetry": 0.35, "isotope": "17O", "quadrupole_coupling_size_MHz": 4.81, "highest_NQR_line_MHz": 1.41}}}, "structure": {"cell": {"a": 5.648, "b": 5.756, "c": 9.999, "beta": 123.96}, "sites": [["Tl", "2a", 0, 0, 0], ["Bi", "2d", 0.5, 0, 0.5], ["Cd", "4e", 0.2307, 0.0455, 0.7397], ["O", "4e", 0.1319, 0.1796, 0.4454], ["O", "4e", 0.2371, 0.7022, 0.4145], ["O", "4e", 0.3923, 0.0841, 0.2653]], "relaxed_in": "r²SCAN", "starting_structure": "a calculated one from the Alexandria database"}, "ground_state": {"method": "r²SCAN", "program": "dft", "energy_above_hull_meV_per_atom": 21, "magnetic_order": "none"}, "notes_on_the_results": {"notes": ["By Löwdin's projections, Bi's p orbital along the axis of Vzz holds 0.57 electrons, and the two across it 0.58 each on average. These counts move charge from anions to cations, so they compare only between sites with like neighbours, and to about 0.03 electron. In our tests an imbalance of under 0.2 electron followed the gradient poorly.", "The remaining notes are on the crystal's structure and ground state.", "The crystal lies 21 meV per atom above another structure of this formula, one from our own calculations in space group R3."]}, "run_times": {"this_property": ["r²SCAN single point with electric field gradients, 2 runs (20 atoms, 800 eV cutoff): 74 s (350 k-points) and 84 s (672 k-points) on 16 vCPUs (Intel Xeon).", "r²SCAN single point (20 atoms, 350 k-points): 38 s on 16 vCPUs (Intel Xeon).", "Together these used 52 vCPU-minutes."]}}